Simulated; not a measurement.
{"formula": "Na2Ca3US6", "space_group": "C2/m", "property": "Bader charges", "method": {"name": "r²SCAN, with Bader's analysis of the density", "program": "our DFT code", "known_error": "In our tests on over 100 crystals, our DFT code's and VASP's mean charges of an element differed by 0.01 e in the median, and by about 0.3 e at most, in perchlorates, where our DFT code's match a calculation with all the electrons."}, "notes": ["A Bader charge is not an oxidation state: in a salt it's usually smaller, and in an alloy it also counts how the atoms share the space.", "Our own script averages the atoms' charges, and gives any maximum of the density on a bond between two like atoms of a non-metal or metalloid to those atoms.", "The values leave out spin–orbit coupling.", "The remaining notes are on the crystal's structure and ground state.", "A partly filled 5f shell has several states in r²SCAN, and a calculation can end in one that is up to 0.1 eV per atom above the lowest, with another gap and another ranking of the magnetic orders.", "The ground state's moments on uranium are the spins alone, without the orbital moments that spin–orbit coupling brings. The real moments on uranium, and their order, may be quite different, or they may vanish.", "r²SCAN puts the filled 5f levels of uranium too high and the empty ones too low, so the real gap may be much wider than r²SCAN's.", "r²SCAN can choose the wrong magnetic order, or give one to a crystal that really has none."], "structure": {"cell": {"a": 6.998, "b": 12.066, "c": 6.922, "beta": 109.45}, "sites": [["Na", "4g", 0, 0.1665, 0], ["Ca", "2c", 0, 0, 0.5], ["Ca", "4h", 0, 0.3292, 0.5], ["U", "2b", 0, 0.5, 0], ["S", "4i", 0.2681, 0, 0.2454], ["S", "8j", 0.2431, 0.3415, 0.2515]], "relaxed_in": "r²SCAN", "starting_structure": "a calculated one from the Alexandria database"}, "values": {"mean_charges_e": {"Na": 0.86, "Ca": 1.52, "U": 2.15, "S": -1.4}, "mean_basin_volumes_Å3": {"Na": 9.1, "Ca": 13.4, "U": 19.8, "S": 32.9}}, "ground_state": {"method": "r²SCAN", "program": "our DFT code", "energy_above_hull_meV_per_atom": 17, "magnetic_order": "antiferromagnetic"}, "run_times": {"this_property": ["Our DFT code, r²SCAN single point with Bader charges (24 atoms, 80 k-points, spin-polarised): 1.8 min on 16 vCPUs (Intel Xeon)."]}}